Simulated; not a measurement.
{"formula": "La3CoAlS7", "space_group": "P6_3", "property": "electric field gradients and quadrupole couplings", "method": {"name": "r²SCAN", "program": "dft", "known_error": "In our tests on 74 crystals, none a known magnet or with a U, 83 quadrupole couplings lay typically 10% from the measured ones, but small ones can be far off, and in four salts with nearly degenerate d orbitals Fe's Mössbauer splittings were mostly 1.6 to 3 times too large."}, "notes": ["The gradients are for atoms at rest. Vzz is the tensor's principal value of largest size. A coupling is the size of eQVzz/h, for the isotope's tabulated quadrupole moment Q (Stone, IAEA, INDC(NDS)-0833, 2021). A site's number counts its element's sites in the structure's order.", "The remaining notes are on the crystal's structure and ground state.", "r²SCAN can choose the wrong magnetic order, or give one to a crystal that really has none."], "caution": "Some of these results are doubtful; see the notes after them.", "values": {"sites": {"La": {"Vzz_1e21_V_per_m2": -10.4, "asymmetry": 0.99, "isotope": "139La", "quadrupole_coupling_size_MHz": 51.9, "highest_NQR_line_MHz": 9.95}, "Co": {"Vzz_1e21_V_per_m2": 10.8, "asymmetry": 0.0, "isotope": "59Co", "quadrupole_coupling_size_MHz": 110, "highest_NQR_line_MHz": 23.6}, "Al": {"Vzz_1e21_V_per_m2": -0.36, "asymmetry": 0.0, "Vzz_axis": "along c (towards a neighbouring S)", "isotope": "27Al", "quadrupole_coupling_size_MHz": 1.26, "highest_NQR_line_MHz": 0.379}, "S1": {"Vzz_1e21_V_per_m2": 3.99, "asymmetry": 0.0, "isotope": "33S", "quadrupole_coupling_size_MHz": 6.7, "highest_NQR_line_MHz": 3.35}, "S2": {"Vzz_1e21_V_per_m2": -4.66, "asymmetry": 0.06, "isotope": "33S", "quadrupole_coupling_size_MHz": 7.82, "highest_NQR_line_MHz": 3.91}, "S3": {"Vzz_1e21_V_per_m2": 3.58, "asymmetry": 0.24, "isotope": "33S", "quadrupole_coupling_size_MHz": 6.01, "highest_NQR_line_MHz": 3.03}}}, "structure": {"cell": {"a": 10.153, "c": 6.127}, "sites": [["La", "6c", 0.1438, 0.3742, 0], ["Co", "2a", 0, 0, 0.292], ["Al", "2b", "1/3", "2/3", 0.4225], ["S", "2b", "1/3", "2/3", 0.7845], ["S", "6c", 0.0891, 0.2271, 0.5612], ["S", "6c", 0.1003, 0.5792, 0.2786]], "relaxed_in": "r²SCAN", "starting_structure": "a calculated one from the Materials Project"}, "ground_state": {"method": "r²SCAN", "program": "dft", "energy_above_hull_meV_per_atom": 7, "magnetic_order": "antiferromagnetic"}, "notes_on_the_results": {"notes": ["By Löwdin's projections, Al's p orbital along the axis of Vzz holds 0.57 electrons, and the two across it 0.55 each on average. These counts move charge from anions to cations, so they compare only between sites with like neighbours, and to about 0.03 electron. In our tests an imbalance of under 0.2 electron followed the gradient poorly.", "The gradients are those of the magnetic state, whose order, uneven filling of the orbitals or slight distortion can give a site a gradient or an asymmetry that the structure's symmetry forbids. Where it makes a site's atoms differ, the largest is given. Vzz runs from −0.36 to −0.31 at Al and from −4.66 to −4.44 at S2. An NQR line leaves out the hyperfine field of that order, which would split it.", "Where the asymmetry is near 1, Vzz's sign and axis say little.", "The remaining notes are on the crystal's structure and ground state.", "In its magnetic order, a distortion shifts atoms by up to 0.04 Å, which is averaged out in the structure that is given.", "Without a U, the gap in r²SCAN of a compound with moments on an open d shell can be several times too narrow."]}, "run_times": {"this_property": ["r²SCAN single point with electric field gradients (48 atoms, 48 k-points, spin-polarised): 63 s on 16 vCPUs (AMD EPYC).", "r²SCAN single point (48 atoms, 48 k-points, spin-polarised): 1.8 min on 16 vCPUs (AMD EPYC).", "Together these used 46 vCPU-minutes."]}}